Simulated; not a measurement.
{"formula": "Tb5CoSb2", "space_group": "Pnma", "property": "orbital make-up of the electronic states", "method": {"name": "r²SCAN+rVV10, with Löwdin's projections of the states", "program": "our DFT code", "known_error": "In our tests on 61 crystals, our DFT code and VASP agreed within 0.05 eV on a centre and 1 point on a share nine times in ten, but another choice of orbitals often changes a share by 10 to 60% of itself, and typically moves a centre by 0.1 eV, or by 0.3 for an early metal's d and 0.7 for a metal's p."}, "notes": ["Our DFT code projects the states on free atoms' orbitals, made orthogonal by Löwdin's method, and our own script averages over energy, so counts and shares are approximate.", "A shell's centre is the mean energy of the middle 80% of its filled states, over all its element's atoms, and its marks are the means around their 10% and 90% points. Its count includes its share of the bonds, so a formally empty shell has one too.", "Energies are from the Fermi level, and states are counted down to −12 eV, or −17 for Tb 5d, Sb 5s and Sb 5p. A shell may have gaps between its marks, so its centre is a mean and needn't be a level. Weight in a distant band can pull a mark far out, and the centre too.", "Densities of states are of both spins, and are converged to about 5%, except beside narrow peaks and in dips. Those at the Fermi level are averaged over about 0.1 eV, so beside a steep edge they take in its tail.", "The rest of the states lies in shells that aren't named, such as most elements' outer s, or in no orbital, as between the atoms. Most metals' empty p shells aren't projected on, so their neighbours' counts and shares take in part of that weight.", "The d shell of Tb is wide enough to take in part of the neighbours' states, so its weight in the filled states and at the Fermi level can be too high.", "These states are calculated without spin–orbit coupling, which would split Sb 5p.", "The remaining notes are on the crystal's structure and ground state.", "Tb is calculated as trivalent, with its 4f electrons held in the core, so their moment and levels are left out. Its PAW file is pslibrary's, regenerated with an added f projector that was set by agreement with VASP.", "r²SCAN+rVV10 can give a metal moments that are too large, or that the real one lacks, and can choose the wrong order."], "values": {"filled_shells": {"Tb 5d": {"electrons_per_atom": 2.2, "centre_eV": -1.93, "lower_mark_eV": -5.2, "upper_mark_eV": -0.3}, "Co 3d": {"electrons_per_atom": 7.9, "centre_eV": -1.77, "lower_mark_eV": -2.3, "upper_mark_eV": -1.1}, "Sb 5s": {"electrons_per_atom": 1.5, "centre_eV": -9.87, "lower_mark_eV": -10.3, "upper_mark_eV": -8.8}, "Sb 5p": {"electrons_per_atom": 3.8, "centre_eV": -3.11, "lower_mark_eV": -4.4, "upper_mark_eV": -1.8}}, "states_at_the_fermi_level_per_eV_per_atom": 0.4, "mean_states_per_eV_per_atom_in_ranges_from_the_fermi_level": {"−1.5 to 0 eV": 0.74, "−0.3 to 0 eV": 0.65, "0 to 0.3 eV": 0.7, "0 to 1.5 eV": 0.84}, "shares_at_the_fermi_level_percent": {"Tb 5d": 74, "Co 3d": 7, "Sb 5p": 3, "the rest": 16}, "states_at_the_fermi_level_per_eV_per_atom_of_its_element": {"Tb 5d": 0.47, "Co 3d": 0.23, "Sb 5s": 0.004, "Sb 5p": 0.056}}, "structure": {"cell": {"a": 12.129, "b": 8.737, "c": 7.872}, "sites": [["Tb", "4c", 0.0021, 0.25, 0.0447], ["Tb", "4c", 0.1956, 0.25, 0.6249], ["Tb", "4c", 0.2964, 0.25, 0.1549], ["Tb", "8d", 0.0645, 0.535, 0.3208], ["Co", "4c", 0.0106, 0.25, 0.4346], ["Sb", "8d", 0.1729, 0.0075, 0.9288]], "relaxed_in": "r²SCAN+rVV10", "starting_structure": "a calculated one from the Materials Project"}, "ground_state": {"method": "r²SCAN+rVV10", "program": "our DFT code", "energy_above_hull_meV_per_atom": 0, "magnetic_order_without_4f_moments": "antiferromagnetic"}, "notes_on_the_results": {"notes": ["Within 1.5 eV of the Fermi level the density of states, per eV and atom and averaged over about 0.1 eV, is highest (1.59) at −1.45 eV. It stays above half of that from −1.68 to −1.23 eV, which reaches beyond those 1.5 eV. Within 1.5 eV of the Fermi level it is lowest (0.40) at the Fermi level."]}, "run_times": {"this_property": ["Our DFT code, r²SCAN+rVV10 single point with density of states (32 atoms, 60 k-points, 432-point k-mesh for the density of states, spin-polarised): 43 min on 16 vCPUs (AMD EPYC).", "Our DFT code, r²SCAN+rVV10 single point with density of states (32 atoms, 60 k-points, 432-point k-mesh for the density of states, spin-polarised): 34 min on 32 vCPUs (AMD EPYC).", "Our DFT code, r²SCAN+rVV10 single point with density of states, with its SCF unconverged (32 atoms, 60 k-points, 432-point k-mesh for the density of states, spin-polarised): 29 min on 16 vCPUs (AMD EPYC).", "Together these used 37 vCPU-hours."]}}